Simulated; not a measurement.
{"material": "amorphous La₀.₇Zr₀.₃O₁.₆₅ on 4H-SiC", "family": "amorphous insulators on GaN and silicon carbide", "design": {"channel": "4H-SiC", "host": "La", "guest": "Zr", "share": 0.3, "nitrogen": 0}, "what": "one periodic stack of amorphous La₀.₇Zr₀.₃O₁.₆₅ and 4H-SiC(0001), with two interfaces", "formula": "La24Zr10C120H24O68Si120", "method": "Quenched from the melt with the learned potential PET-MAD, and partly relaxed in r²SCAN with the channel's inner planes held. The barriers use this stack's line-up, HSE06 edges for the channel, and dielectric-dependent PBE0 edges for the vibrating glass. The channel is two mirrored halves, whose backs are capped with hydrogen and face each other across a gap.", "check_against_measurements": {"summary": "Barriers for holes were compared with 18 photoemission values from three groups, mostly of simple oxides on GaN. A change of insulator within one group's values was 0.63 eV off, against 1.03 eV for predicting no change, but among the metal oxides alone it was hardly better than predicting no change. Barriers for electrons failed the same check (1.6 eV off, no better than no change), and oxynitrides, the interface's own dipole and the other properties are unchecked.", "properties": {"barrier for holes": {"bar": "missed, with an error in a change of 0.63 eV, where 0.5 was allowed and predicting no change gives 1.03", "least_change_taken_as_resolved": "0.65 eV"}}, "failed": {"barrier for electrons": "an error in a change of 1.63 eV, against a bar of 0.50 and 1.60 for predicting no change"}}, "known_limit": "Against 12 measured cases on GaN and SiC, ten of this method's conduction edges were within about 0.8 eV, as often high as low. MgO's was about 3 eV too low, and that of an oxide of Al and Ti 1.5 eV too high. So a change in the barrier for electrons between insulators was no better than predicting none.", "caveats": ["By our own rule, a cell is partly crystallised if its cations' strongest Bragg peak is over half a perfect crystal's. Glassy ones have 0.15 to 0.4 of it, and some lie between.", "The hybrid's gaps of these glasses can miss those of real films by about 2 eV either way. Silica's is 9.9 eV against a measured 8.9 (Afanas'ev and Stesmans, 2000), and MgO's barriers on GaN are 2.3 eV for holes and 0.1 for electrons, against a measured 1.2 and 2.8 (Supardan and colleagues, 2019)."], "caution": "Some of these results are doubtful; see the notes after them.", "quench_ps": 13.8, "partly_crystallised": false, "strongest_bragg_peak_of_the_cations": 0.349, "barriers_ev": {"electrons": -0.036, "holes": 2.365}, "r2scan_gap_at_one_k_point_ev": 2.308, "largest_force_left_ev_angstrom": 0.462, "structure_from_learned_potential": {"lattice_angstrom": [[9.228, 5.328, 0.0], [-9.228, 5.328, 0.0], [0.0, 0.0, 45.993]], "sites_fractional": [["Si", 0.0045, 0.5046, 0.5944], ["Si", 0.1727, 0.8354, 0.5945], ["Si", 0.0021, 0.9984, 0.5963], ["Si", 0.1632, 0.3318, 0.5951], ["Si", 0.3324, 0.6638, 0.5949], ["Si", 0.3363, 0.1671, 0.5963], ["Si", 0.498, 0.4998, 0.5967], ["Si", 0.6673, 0.8342, 0.5977], ["Si", 0.5017, 0.9994, 0.5971], ["Si", 0.6709, 0.3387, 0.5963], ["Si", 0.8406, 0.6719, 0.5968], ["Si", 0.8359, 0.1746, 0.5955], ["C", 0.1701, 0.6685, 0.5811], ["C", 0.3387, 0.003, 0.5822], ["C", 0.1685, 0.1658, 0.5827], ["C", 0.3327, 0.4982, 0.5819], ["C", 0.5018, 0.8337, 0.5831], ["C", 0.5023, 0.3351, 0.5829], ["C", 0.6689, 0.6685, 0.5839], ["C", 0.834, 0.0025, 0.5839], ["C", 0.6663, 0.1686, 0.5829], ["C", 0.8355, 0.5033, 0.5823], ["C", 0.004, 0.8348, 0.5818], ["C", 0.0003, 0.336, 0.581], ["Si", 0.1672, 0.6668, 0.5406], ["Si", 0.3346, 0.0009, 0.5411], ["Si", 0.1671, 0.1662, 0.5414], ["Si", 0.3332, 0.4995, 0.541], ["Si", 0.5006, 0.8337, 0.5415], ["Si", 0.5003, 0.3336, 0.5414], ["Si", 0.667, 0.6672, 0.5419], ["Si", 0.8332, 0.0002, 0.5418], ["Si", 0.6662, 0.1669, 0.5414], ["Si", 0.8332, 0.5006, 0.5412], ["Si", 0.0004, 0.8335, 0.5411], ["Si", 0.9999, 0.3336, 0.5406], ["C", 0.1667, 0.5, 0.5275], ["C", 0.3333, 0.8333, 0.5275], ["C", 0.1667, 1.0, 0.5275], ["C", 0.3333, 0.3333, 0.5275], ["C", 0.5, 0.6667, 0.5275], ["C", 0.5, 0.1667, 0.5275], ["C", 0.6667, 0.5, 0.5275], ["C", 0.8333, 0.8333, 0.5275], ["C", 0.6667, 1.0, 0.5275], ["C", 0.8333, 0.3333, 0.5275], ["C", 0.0, 0.6667, 0.5275], ["C", 0.0, 0.1667, 0.5275], ["Si", 0.1667, 0.5, 0.4863], ["Si", 0.3333, 0.8333, 0.4863], ["Si", 0.1667, 1.0, 0.4863], ["Si", 0.3333, 0.3333, 0.4863], ["Si", 0.5, 0.6667, 0.4863], ["Si", 0.5, 0.1667, 0.4863], ["Si", 0.6667, 0.5, 0.4863], ["Si", 0.8333, 0.8333, 0.4863], ["Si", 0.6667, 1.0, 0.4863], ["Si", 0.8333, 0.3333, 0.4863], ["Si", 0.0, 0.6667, 0.4863], ["Si", 0.0, 0.1667, 0.4863], ["C", 0.1667, 0.6667, 0.4726], ["C", 0.3333, 0.0, 0.4726], ["C", 0.1667, 0.1667, 0.4726], ["C", 0.3333, 0.5, 0.4726], ["C", 0.5, 0.8333, 0.4726], ["C", 0.5, 0.3333, 0.4726], ["C", 0.6667, 0.6667, 0.4726], ["C", 0.8333, 0.0, 0.4726], ["C", 0.6667, 0.1667, 0.4726], ["C", 0.8333, 0.5, 0.4726], ["C", 0.0, 0.8333, 0.4726], ["C", 0.0, 0.3333, 0.4726], ["Si", 0.1667, 0.6667, 0.4316], ["Si", 0.3333, 0.0, 0.4316], ["Si", 0.1667, 0.1667, 0.4316], ["Si", 0.3333, 0.5, 0.4316], ["Si", 0.5, 0.8333, 0.4316], ["Si", 0.5, 0.3333, 0.4316], ["Si", 0.6667, 0.6667, 0.4316], ["Si", 0.8333, 0.0, 0.4316], ["Si", 0.6667, 0.1667, 0.4316], ["Si", 0.8333, 0.5, 0.4316], ["Si", 0.0, 0.8333, 0.4316], ["Si", 0.0, 0.3333, 0.4316], ["C", 1.0, 0.5, 0.418], ["C", 0.1667, 0.8333, 0.418], ["C", 0.0, 0.0, 0.418], ["C", 0.1667, 0.3333, 0.418], ["C", 0.3333, 0.6667, 0.418], ["C", 0.3333, 0.1667, 0.418], ["C", 0.5, 0.5, 0.418], ["C", 0.6667, 0.8333, 0.418], ["C", 0.5, 1.0, 0.418], ["C", 0.6667, 0.3333, 0.418], ["C", 0.8333, 0.6667, 0.418], ["C", 0.8333, 0.1667, 0.418], ["Si", 1.0, 0.5, 0.3769], ["Si", 0.1667, 0.8333, 0.3769], ["Si", 0.0, 0.0, 0.3769], ["Si", 0.1667, 0.3333, 0.3769], ["Si", 0.3333, 0.6667, 0.3769], ["Si", 0.3333, 0.1667, 0.3769], ["Si", 0.5, 0.5, 0.3769], ["Si", 0.6667, 0.8333, 0.3769], ["Si", 0.5, 1.0, 0.3769], ["Si", 0.6667, 0.3333, 0.3769], ["Si", 0.8333, 0.6667, 0.3769], ["Si", 0.8333, 0.1667, 0.3769], ["C", 0.1667, 0.6667, 0.3631], ["C", 0.3333, 0.0, 0.3631], ["C", 0.1667, 0.1667, 0.3631], ["C", 0.3333, 0.5, 0.3631], ["C", 0.5, 0.8333, 0.3631], ["C", 0.5, 0.3333, 0.3631], ["C", 0.6667, 0.6667, 0.3631], ["C", 0.8333, 0.0, 0.3631], ["C", 0.6667, 0.1667, 0.3631], ["C", 0.8333, 0.5, 0.3631], ["C", 0.0, 0.8333, 0.3631], ["C", 0.0, 0.3333, 0.3631], ["H", 0.1667, 0.6667, 0.3399], ["H", 0.3333, 0.0, 0.3399], ["H", 0.1667, 0.1667, 0.3399], ["H", 0.3333, 0.5, 0.3399], ["H", 0.5, 0.8333, 0.3399], ["H", 0.5, 0.3333, 0.3399], ["H", 0.6667, 0.6667, 0.3399], ["H", 0.8333, 0.0, 0.3399], ["H", 0.6667, 0.1667, 0.3399], ["H", 0.8333, 0.5, 0.3399], ["H", 0.0, 0.8333, 0.3399], ["H", 0.0, 0.3333, 0.3399], ["Si", 0.9972, 0.4962, 0.0002], ["Si", 0.1681, 0.8418, 0.0015], ["Si", 0.9983, 0.9993, 0.0001], ["Si", 0.1609, 0.3281, 0.001], ["Si", 0.3292, 0.6673, 0.9995], ["Si", 0.3313, 0.1715, 0.0006], ["Si", 0.4973, 0.4994, 0.9998], ["Si", 0.6649, 0.8321, 0.9986], ["Si", 0.4971, 0.0044, 0.9987], ["Si", 0.6626, 0.3385, 0.0003], ["Si", 0.8426, 0.6691, 0.0003], ["Si", 0.8285, 0.1665, 0.9976], ["C", 0.1638, 0.6681, 0.0129], ["C", 0.3344, 0.0051, 0.014], ["C", 0.1632, 0.1654, 0.0145], ["C", 0.3301, 0.5003, 0.013], ["C", 0.4975, 0.8344, 0.0121], ["C", 0.4972, 0.3361, 0.0144], ["C", 0.6687, 0.6661, 0.012], ["C", 0.8301, 0.0006, 0.0124], ["C", 0.6647, 0.1692, 0.0124], ["C", 0.8339, 0.4999, 0.014], ["C", 0.0007, 0.8362, 0.0148], ["C", 0.9955, 0.3304, 0.0132], ["Si", 0.1662, 0.6668, 0.0546], ["Si", 0.3339, 0.0011, 0.0549], ["Si", 0.166, 0.1662, 0.0551], ["Si", 0.333, 0.5001, 0.0546], ["Si", 0.4997, 0.8337, 0.0541], ["Si", 0.4995, 0.3339, 0.055], ["Si", 0.6672, 0.6666, 0.0542], ["Si", 0.8325, 0.0004, 0.0541], ["Si", 0.6664, 0.1669, 0.0541], ["Si", 0.8335, 0.4999, 0.0549], ["Si", 0.0, 0.8339, 0.0553], ["Si", 0.9985, 0.3322, 0.0546], ["C", 0.1667, 0.5, 0.0683], ["C", 0.3333, 0.8333, 0.0683], ["C", 0.1667, 1.0, 0.0683], ["C", 0.3333, 0.3333, 0.0683], ["C", 0.5, 0.6667, 0.0683], ["C", 0.5, 0.1667, 0.0683], ["C", 0.6667, 0.5, 0.0683], ["C", 0.8333, 0.8333, 0.0683], ["C", 0.6667, 1.0, 0.0683], ["C", 0.8333, 0.3333, 0.0683], ["C", 0.0, 0.6667, 0.0683], ["C", 0.0, 0.1667, 0.0683], ["Si", 0.1667, 0.5, 0.1095], ["Si", 0.3333, 0.8333, 0.1095], ["Si", 0.1667, 1.0, 0.1095], ["Si", 0.3333, 0.3333, 0.1095], ["Si", 0.5, 0.6667, 0.1095], ["Si", 0.5, 0.1667, 0.1095], ["Si", 0.6667, 0.5, 0.1095], ["Si", 0.8333, 0.8333, 0.1095], ["Si", 0.6667, 1.0, 0.1095], ["Si", 0.8333, 0.3333, 0.1095], ["Si", 0.0, 0.6667, 0.1095], ["Si", 0.0, 0.1667, 0.1095], ["C", 0.1667, 0.6667, 0.1232], ["C", 0.3333, 0.0, 0.1232], ["C", 0.1667, 0.1667, 0.1232], ["C", 0.3333, 0.5, 0.1232], ["C", 0.5, 0.8333, 0.1232], ["C", 0.5, 0.3333, 0.1232], ["C", 0.6667, 0.6667, 0.1232], ["C", 0.8333, 0.0, 0.1232], ["C", 0.6667, 0.1667, 0.1232], ["C", 0.8333, 0.5, 0.1232], ["C", 0.0, 0.8333, 0.1232], ["C", 0.0, 0.3333, 0.1232], ["Si", 0.1667, 0.6667, 0.1642], ["Si", 0.3333, 0.0, 0.1642], ["Si", 0.1667, 0.1667, 0.1642], ["Si", 0.3333, 0.5, 0.1642], ["Si", 0.5, 0.8333, 0.1642], ["Si", 0.5, 0.3333, 0.1642], ["Si", 0.6667, 0.6667, 0.1642], ["Si", 0.8333, 0.0, 0.1642], ["Si", 0.6667, 0.1667, 0.1642], ["Si", 0.8333, 0.5, 0.1642], ["Si", 0.0, 0.8333, 0.1642], ["Si", 0.0, 0.3333, 0.1642], ["C", 1.0, 0.5, 0.1778], ["C", 0.1667, 0.8333, 0.1778], ["C", 0.0, 0.0, 0.1778], ["C", 0.1667, 0.3333, 0.1778], ["C", 0.3333, 0.6667, 0.1778], ["C", 0.3333, 0.1667, 0.1778], ["C", 0.5, 0.5, 0.1778], ["C", 0.6667, 0.8333, 0.1778], ["C", 0.5, 1.0, 0.1778], ["C", 0.6667, 0.3333, 0.1778], ["C", 0.8333, 0.6667, 0.1778], ["C", 0.8333, 0.1667, 0.1778], ["Si", 1.0, 0.5, 0.219], ["Si", 0.1667, 0.8333, 0.219], ["Si", 0.0, 0.0, 0.219], ["Si", 0.1667, 0.3333, 0.219], ["Si", 0.3333, 0.6667, 0.219], ["Si", 0.3333, 0.1667, 0.219], ["Si", 0.5, 0.5, 0.219], ["Si", 0.6667, 0.8333, 0.219], ["Si", 0.5, 1.0, 0.219], ["Si", 0.6667, 0.3333, 0.219], ["Si", 0.8333, 0.6667, 0.219], ["Si", 0.8333, 0.1667, 0.219], ["C", 0.1667, 0.6667, 0.2327], ["C", 0.3333, 0.0, 0.2327], ["C", 0.1667, 0.1667, 0.2327], ["C", 0.3333, 0.5, 0.2327], ["C", 0.5, 0.8333, 0.2327], ["C", 0.5, 0.3333, 0.2327], ["C", 0.6667, 0.6667, 0.2327], ["C", 0.8333, 0.0, 0.2327], ["C", 0.6667, 0.1667, 0.2327], ["C", 0.8333, 0.5, 0.2327], ["C", 0.0, 0.8333, 0.2327], ["C", 0.0, 0.3333, 0.2327], ["H", 0.1667, 0.6667, 0.256], ["H", 0.3333, 0.0, 0.256], ["H", 0.1667, 0.1667, 0.256], ["H", 0.3333, 0.5, 0.256], ["H", 0.5, 0.8333, 0.256], ["H", 0.5, 0.3333, 0.256], ["H", 0.6667, 0.6667, 0.256], ["H", 0.8333, 0.0, 0.256], ["H", 0.6667, 0.1667, 0.256], ["H", 0.8333, 0.5, 0.256], ["H", 0.0, 0.8333, 0.256], ["H", 0.0, 0.3333, 0.256], ["O", 0.0247, 0.5176, 0.7409], ["Zr", 0.9233, 0.6368, 0.7321], ["Zr", 0.3095, 0.4851, 0.9405], ["O", 0.6421, 0.4982, 0.8906], ["La", 0.8511, 0.0491, 0.7976], ["La", 0.8492, 0.6061, 0.8618], ["O", 0.5359, 0.1619, 0.9018], ["La", 0.2431, 0.3078, 0.7956], ["O", 0.1714, 0.8548, 0.9657], ["O", 0.485, 0.6226, 0.6886], ["O", 0.6986, 0.7984, 0.7729], ["La", 0.1596, 0.9025, 0.7871], ["O", 0.6582, 0.8218, 0.9631], ["O", 0.8272, 0.1711, 0.9613], ["O", 0.7547, 0.8969, 0.9065], ["O", 0.6599, 0.8347, 0.6347], ["O", 0.9415, 0.6761, 0.7796], ["O", 0.2471, 0.5159, 0.7755], ["O", 0.3235, 0.7633, 0.6905], ["O", 0.3486, 0.1681, 0.6326], ["La", 0.82, 0.2711, 0.7294], ["O", 0.4849, 0.4989, 0.9634], ["O", 0.3829, 0.0464, 0.6938], ["Zr", 0.0991, 0.0451, 0.8547], ["O", 0.2359, 0.7791, 0.9129], ["O", 0.2428, 0.2565, 0.8473], ["O", 0.5051, 0.3365, 0.6818], ["O", 0.1254, 0.0425, 0.8979], ["O", 0.0128, 0.2997, 0.811], ["La", 0.5169, 0.8635, 0.9285], ["O", 0.2554, 0.3162, 0.7189], ["O", 0.9828, 0.3119, 0.6872], ["La", 0.8635, 0.0475, 0.6633], ["O", 0.1823, 0.3708, 0.9069], ["O", 0.8751, 0.6747, 0.965], ["O", 0.0075, 0.5091, 0.6297], ["O", 0.5709, 0.1131, 0.743], ["O", 0.0313, 0.5527, 0.8488], ["La", 0.2582, 0.7627, 0.8605], ["Zr", 0.467, 0.7635, 0.6617], ["Zr", 0.5104, 0.1655, 0.6599], ["O", 0.1466, 0.3221, 0.63], ["O", 0.5192, 0.5386, 0.7463], ["Zr", 0.47, 0.9401, 0.7174], ["O", 0.9963, 0.9858, 0.6318], ["O", 0.5047, 0.9985, 0.6337], ["O", 0.1547, 0.3195, 0.9652], ["O", 0.2899, 0.1475, 0.7648], ["O", 0.4897, 0.0088, 0.963], ["O", 0.2606, 0.7682, 0.8051], ["La", 0.7556, 0.3131, 0.9283], ["O", 0.8932, 0.5481, 0.6883], ["O", 0.9165, 0.056, 0.8553], ["La", 0.9829, 0.1168, 0.9291], ["O", 0.9118, 0.5912, 0.9108], ["O", 0.6545, 0.995, 0.827], ["La", 0.0829, 0.0774, 0.732], ["O", 0.8547, 0.681, 0.6325], ["La", 0.4778, 0.2892, 0.7319], ["La", 0.2758, 0.3104, 0.6653], ["O", 0.6277, 0.9176, 0.6976], ["La", 0.4492, 0.4906, 0.8649], ["Zr", 0.8823, 0.3822, 0.6605], ["La", 0.684, 0.5543, 0.7903], ["La", 0.2524, 0.5365, 0.7245], ["O", 0.1873, 0.8394, 0.6296], ["La", 0.0493, 0.5269, 0.7956], ["O", 0.3161, 0.6572, 0.9626], ["O", 0.489, 0.494, 0.6322], ["La", 0.6982, 0.6524, 0.9316], ["O", 0.694, 0.2169, 0.6832], ["O", 0.6812, 0.7217, 0.8468], ["O", 0.6801, 0.3448, 0.6331], ["O", 0.3342, 0.6586, 0.6305], ["O", 0.0759, 0.0603, 0.6842], ["O", 0.4647, 0.4933, 0.8108], ["O", 0.0912, 0.8446, 0.7324], ["Zr", 0.6245, 0.7365, 0.7315], ["O", 0.9995, 0.4924, 0.9637], ["Zr", 0.7023, 0.9007, 0.8643], ["La", 0.4479, 0.7108, 0.7985], ["O", 0.1068, 0.8652, 0.8446], ["La", 0.0802, 0.8479, 0.6668], ["Zr", 0.0637, 0.6748, 0.9408], ["La", 0.6216, 0.177, 0.8557], ["O", 0.6587, 0.3585, 0.9653], ["O", 0.0645, 0.0429, 0.8057], ["O", 0.8218, 0.2539, 0.881], ["O", 0.3086, 0.5854, 0.846], ["O", 0.7111, 0.4169, 0.8295], ["O", 0.4467, 0.7749, 0.7447], ["La", 0.6754, 0.5715, 0.6666], ["O", 0.8394, 0.1962, 0.6313], ["O", 0.5186, 0.9021, 0.8769], ["O", 0.3292, 0.182, 0.9656], ["O", 0.7956, 0.7321, 0.7125], ["La", 0.057, 0.354, 0.8617], ["O", 0.4649, 0.6209, 0.9118], ["La", 0.3172, 0.0509, 0.9287], ["O", 0.7298, 0.4476, 0.7469], ["O", 0.9116, 0.1349, 0.7496], ["O", 0.0008, 0.9959, 0.9648]]}, "structure_after_r2scan": {"lattice_angstrom": [[9.228, 5.328, 0.0], [-9.228, 5.328, 0.0], [0.0, 0.0, 45.993]], "sites_fractional": [["Si", 0.0038, 0.5056, 0.5956], ["Si", 0.1716, 0.8388, 0.5946], ["Si", 0.0047, 0.0066, 0.5961], ["Si", 0.1694, 0.3388, 0.5962], ["Si", 0.3318, 0.6689, 0.5942], ["Si", 0.3383, 0.1679, 0.5953], ["Si", 0.4997, 0.508, 0.5974], ["Si", 0.6648, 0.8339, 0.5962], ["Si", 0.5025, 0.0009, 0.5947], ["Si", 0.6709, 0.338, 0.5967], ["Si", 0.8389, 0.6732, 0.5979], ["Si", 0.8361, 0.1725, 0.5951], ["C", 0.1671, 0.67, 0.5813], ["C", 0.3378, 0.0035, 0.5811], ["C", 0.1717, 0.1714, 0.5825], ["C", 0.3348, 0.5033, 0.5818], ["C", 0.5014, 0.8348, 0.5816], ["C", 0.5037, 0.34, 0.5839], ["C", 0.6697, 0.6699, 0.5835], ["C", 0.8333, 0.0023, 0.5831], ["C", 0.6688, 0.171, 0.5822], ["C", 0.8356, 0.5047, 0.5831], ["C", 0.0024, 0.838, 0.5827], ["C", 0.0026, 0.3375, 0.5821], ["Si", 0.1663, 0.6668, 0.5408], ["Si", 0.3339, 0.0005, 0.5407], ["Si", 0.1677, 0.1675, 0.5414], ["Si", 0.3336, 0.5001, 0.5411], ["Si", 0.5003, 0.8334, 0.5408], ["Si", 0.5009, 0.3351, 0.5418], ["Si", 0.6673, 0.667, 0.5418], ["Si", 0.8329, 1.0, 0.5415], ["Si", 0.667, 0.1678, 0.5411], ["Si", 0.8334, 0.5008, 0.5416], ["Si", 0.9999, 0.8338, 0.5415], ["Si", 0.0006, 0.3342, 0.5412], ["C", 0.1667, 0.5, 0.5275], ["C", 0.3333, 0.8333, 0.5275], ["C", 0.1667, 1.0, 0.5275], ["C", 0.3333, 0.3333, 0.5275], ["C", 0.5, 0.6667, 0.5275], ["C", 0.5, 0.1667, 0.5275], ["C", 0.6667, 0.5, 0.5275], ["C", 0.8333, 0.8333, 0.5275], ["C", 0.6667, 1.0, 0.5275], ["C", 0.8333, 0.3333, 0.5275], ["C", 0.0, 0.6667, 0.5275], ["C", 0.0, 0.1667, 0.5275], ["Si", 0.1667, 0.5, 0.4863], ["Si", 0.3333, 0.8333, 0.4863], ["Si", 0.1667, 1.0, 0.4863], ["Si", 0.3333, 0.3333, 0.4863], ["Si", 0.5, 0.6667, 0.4863], ["Si", 0.5, 0.1667, 0.4863], ["Si", 0.6667, 0.5, 0.4863], ["Si", 0.8333, 0.8333, 0.4863], ["Si", 0.6667, 1.0, 0.4863], ["Si", 0.8333, 0.3333, 0.4863], ["Si", 0.0, 0.6667, 0.4863], ["Si", 0.0, 0.1667, 0.4863], ["C", 0.1667, 0.6667, 0.4726], ["C", 0.3333, 0.0, 0.4726], ["C", 0.1667, 0.1667, 0.4726], ["C", 0.3333, 0.5, 0.4726], ["C", 0.5, 0.8333, 0.4726], ["C", 0.5, 0.3333, 0.4726], ["C", 0.6667, 0.6667, 0.4726], ["C", 0.8333, 0.0, 0.4726], ["C", 0.6667, 0.1667, 0.4726], ["C", 0.8333, 0.5, 0.4726], ["C", 0.0, 0.8333, 0.4726], ["C", 0.0, 0.3333, 0.4726], ["Si", 0.1667, 0.6667, 0.4316], ["Si", 0.3333, 0.0, 0.4316], ["Si", 0.1667, 0.1667, 0.4316], ["Si", 0.3333, 0.5, 0.4316], ["Si", 0.5, 0.8333, 0.4316], ["Si", 0.5, 0.3333, 0.4316], ["Si", 0.6667, 0.6667, 0.4316], ["Si", 0.8333, 0.0, 0.4316], ["Si", 0.6667, 0.1667, 0.4316], ["Si", 0.8333, 0.5, 0.4316], ["Si", 0.0, 0.8333, 0.4316], ["Si", 0.0, 0.3333, 0.4316], ["C", 1.0, 0.5, 0.418], ["C", 0.1667, 0.8333, 0.418], ["C", 0.0, 0.0, 0.418], ["C", 0.1667, 0.3333, 0.418], ["C", 0.3333, 0.6667, 0.418], ["C", 0.3333, 0.1667, 0.418], ["C", 0.5, 0.5, 0.418], ["C", 0.6667, 0.8333, 0.418], ["C", 0.5, 1.0, 0.418], ["C", 0.6667, 0.3333, 0.418], ["C", 0.8333, 0.6667, 0.418], ["C", 0.8333, 0.1667, 0.418], ["Si", 1.0, 0.5, 0.3769], ["Si", 0.1667, 0.8333, 0.3769], ["Si", 0.0, 0.0, 0.3769], ["Si", 0.1667, 0.3333, 0.3769], ["Si", 0.3333, 0.6667, 0.3769], ["Si", 0.3333, 0.1667, 0.3769], ["Si", 0.5, 0.5, 0.3769], ["Si", 0.6667, 0.8333, 0.3769], ["Si", 0.5, 1.0, 0.3769], ["Si", 0.6667, 0.3333, 0.3769], ["Si", 0.8333, 0.6667, 0.3769], ["Si", 0.8333, 0.1667, 0.3769], ["C", 0.1667, 0.6667, 0.3631], ["C", 0.3333, 0.0, 0.3631], ["C", 0.1667, 0.1667, 0.3631], ["C", 0.3333, 0.5, 0.3631], ["C", 0.5, 0.8333, 0.3631], ["C", 0.5, 0.3333, 0.3631], ["C", 0.6667, 0.6667, 0.3631], ["C", 0.8333, 0.0, 0.3631], ["C", 0.6667, 0.1667, 0.3631], ["C", 0.8333, 0.5, 0.3631], ["C", 0.0, 0.8333, 0.3631], ["C", 0.0, 0.3333, 0.3631], ["H", 0.1667, 0.6667, 0.3399], ["H", 0.3333, 0.0, 0.3399], ["H", 0.1667, 0.1667, 0.3399], ["H", 0.3333, 0.5, 0.3399], ["H", 0.5, 0.8333, 0.3399], ["H", 0.5, 0.3333, 0.3399], ["H", 0.6667, 0.6667, 0.3399], ["H", 0.8333, 0.0, 0.3399], ["H", 0.6667, 0.1667, 0.3399], ["H", 0.8333, 0.5, 0.3399], ["H", 0.0, 0.8333, 0.3399], ["H", 0.0, 0.3333, 0.3399], ["Si", 0.9968, 0.4937, 0.0005], ["Si", 0.1664, 0.8351, 0.0017], ["Si", 0.0001, 0.9967, 0.0002], ["Si", 0.1595, 0.3242, 0.0017], ["Si", 0.3285, 0.6631, 0.9998], ["Si", 0.3316, 0.167, 1.0], ["Si", 0.4908, 0.4932, 0.0006], ["Si", 0.6637, 0.8271, 0.9976], ["Si", 0.4985, 0.0024, 0.9982], ["Si", 0.6642, 0.3404, 0.9998], ["Si", 0.8403, 0.6673, 0.001], ["Si", 0.8289, 0.1635, 0.9981], ["C", 0.1637, 0.6644, 0.0133], ["C", 0.3337, 0.0005, 0.0136], ["C", 0.1647, 0.1629, 0.0146], ["C", 0.3273, 0.4969, 0.014], ["C", 0.4979, 0.8322, 0.0117], ["C", 0.4967, 0.3322, 0.0143], ["C", 0.6653, 0.6617, 0.0121], ["C", 0.83, 0.9967, 0.012], ["C", 0.665, 0.1691, 0.012], ["C", 0.8341, 0.4989, 0.0143], ["C", 0.0006, 0.8335, 0.015], ["C", 0.995, 0.328, 0.0137], ["Si", 0.1661, 0.666, 0.0547], ["Si", 0.3338, 0.0004, 0.0546], ["Si", 0.1664, 0.1657, 0.055], ["Si", 0.3322, 0.4995, 0.0549], ["Si", 0.4997, 0.8334, 0.0538], ["Si", 0.4994, 0.333, 0.0549], ["Si", 0.6665, 0.6657, 0.0541], ["Si", 0.8324, 0.9994, 0.0539], ["Si", 0.6664, 0.1672, 0.0539], ["Si", 0.8335, 0.4995, 0.055], ["Si", 0.0001, 0.8336, 0.0553], ["Si", 0.9984, 0.3319, 0.0548], ["C", 0.1667, 0.5, 0.0683], ["C", 0.3333, 0.8333, 0.0683], ["C", 0.1667, 1.0, 0.0683], ["C", 0.3333, 0.3333, 0.0683], ["C", 0.5, 0.6667, 0.0683], ["C", 0.5, 0.1667, 0.0683], ["C", 0.6667, 0.5, 0.0683], ["C", 0.8333, 0.8333, 0.0683], ["C", 0.6667, 1.0, 0.0683], ["C", 0.8333, 0.3333, 0.0683], ["C", 0.0, 0.6667, 0.0683], ["C", 0.0, 0.1667, 0.0683], ["Si", 0.1667, 0.5, 0.1095], ["Si", 0.3333, 0.8333, 0.1095], ["Si", 0.1667, 1.0, 0.1095], ["Si", 0.3333, 0.3333, 0.1095], ["Si", 0.5, 0.6667, 0.1095], ["Si", 0.5, 0.1667, 0.1095], ["Si", 0.6667, 0.5, 0.1095], ["Si", 0.8333, 0.8333, 0.1095], ["Si", 0.6667, 1.0, 0.1095], ["Si", 0.8333, 0.3333, 0.1095], ["Si", 0.0, 0.6667, 0.1095], ["Si", 0.0, 0.1667, 0.1095], ["C", 0.1667, 0.6667, 0.1232], ["C", 0.3333, 0.0, 0.1232], ["C", 0.1667, 0.1667, 0.1232], ["C", 0.3333, 0.5, 0.1232], ["C", 0.5, 0.8333, 0.1232], ["C", 0.5, 0.3333, 0.1232], ["C", 0.6667, 0.6667, 0.1232], ["C", 0.8333, 0.0, 0.1232], ["C", 0.6667, 0.1667, 0.1232], ["C", 0.8333, 0.5, 0.1232], ["C", 0.0, 0.8333, 0.1232], ["C", 0.0, 0.3333, 0.1232], ["Si", 0.1667, 0.6667, 0.1642], ["Si", 0.3333, 0.0, 0.1642], ["Si", 0.1667, 0.1667, 0.1642], ["Si", 0.3333, 0.5, 0.1642], ["Si", 0.5, 0.8333, 0.1642], ["Si", 0.5, 0.3333, 0.1642], ["Si", 0.6667, 0.6667, 0.1642], ["Si", 0.8333, 0.0, 0.1642], ["Si", 0.6667, 0.1667, 0.1642], ["Si", 0.8333, 0.5, 0.1642], ["Si", 0.0, 0.8333, 0.1642], ["Si", 0.0, 0.3333, 0.1642], ["C", 1.0, 0.5, 0.1778], ["C", 0.1667, 0.8333, 0.1778], ["C", 0.0, 0.0, 0.1778], ["C", 0.1667, 0.3333, 0.1778], ["C", 0.3333, 0.6667, 0.1778], ["C", 0.3333, 0.1667, 0.1778], ["C", 0.5, 0.5, 0.1778], ["C", 0.6667, 0.8333, 0.1778], ["C", 0.5, 1.0, 0.1778], ["C", 0.6667, 0.3333, 0.1778], ["C", 0.8333, 0.6667, 0.1778], ["C", 0.8333, 0.1667, 0.1778], ["Si", 1.0, 0.5, 0.219], ["Si", 0.1667, 0.8333, 0.219], ["Si", 0.0, 0.0, 0.219], ["Si", 0.1667, 0.3333, 0.219], ["Si", 0.3333, 0.6667, 0.219], ["Si", 0.3333, 0.1667, 0.219], ["Si", 0.5, 0.5, 0.219], ["Si", 0.6667, 0.8333, 0.219], ["Si", 0.5, 1.0, 0.219], ["Si", 0.6667, 0.3333, 0.219], ["Si", 0.8333, 0.6667, 0.219], ["Si", 0.8333, 0.1667, 0.219], ["C", 0.1667, 0.6667, 0.2327], ["C", 0.3333, 0.0, 0.2327], ["C", 0.1667, 0.1667, 0.2327], ["C", 0.3333, 0.5, 0.2327], ["C", 0.5, 0.8333, 0.2327], ["C", 0.5, 0.3333, 0.2327], ["C", 0.6667, 0.6667, 0.2327], ["C", 0.8333, 0.0, 0.2327], ["C", 0.6667, 0.1667, 0.2327], ["C", 0.8333, 0.5, 0.2327], ["C", 0.0, 0.8333, 0.2327], ["C", 0.0, 0.3333, 0.2327], ["H", 0.1667, 0.6667, 0.256], ["H", 0.3333, 0.0, 0.256], ["H", 0.1667, 0.1667, 0.256], ["H", 0.3333, 0.5, 0.256], ["H", 0.5, 0.8333, 0.256], ["H", 0.5, 0.3333, 0.256], ["H", 0.6667, 0.6667, 0.256], ["H", 0.8333, 0.0, 0.256], ["H", 0.6667, 0.1667, 0.256], ["H", 0.8333, 0.5, 0.256], ["H", 0.0, 0.8333, 0.256], ["H", 0.0, 0.3333, 0.256], ["O", 0.0043, 0.4637, 0.7413], ["Zr", 0.9094, 0.5901, 0.7336], ["Zr", 0.2898, 0.47, 0.9403], ["O", 0.5954, 0.4138, 0.8962], ["La", 0.8346, 0.001, 0.7977], ["La", 0.7985, 0.5177, 0.8648], ["O", 0.5011, 0.0756, 0.9026], ["La", 0.2331, 0.2711, 0.7955], ["O", 0.1675, 0.8367, 0.9657], ["O", 0.4798, 0.5698, 0.6928], ["O", 0.6728, 0.7399, 0.7753], ["La", 0.1557, 0.8673, 0.7886], ["O", 0.6545, 0.8085, 0.9623], ["O", 0.826, 0.1639, 0.962], ["O", 0.7383, 0.9235, 0.907], ["O", 0.6505, 0.8274, 0.6329], ["O", 0.9261, 0.6334, 0.7798], ["O", 0.2314, 0.4682, 0.7741], ["O", 0.3029, 0.6934, 0.6886], ["O", 0.3527, 0.1628, 0.6312], ["La", 0.7956, 0.2189, 0.7292], ["O", 0.4636, 0.4813, 0.9648], ["O", 0.3639, 0.9931, 0.69], ["Zr", 0.0974, 0.0201, 0.8547], ["O", 0.2136, 0.7486, 0.9132], ["O", 0.2288, 0.2267, 0.848], ["O", 0.4746, 0.2931, 0.6817], ["O", 0.1088, 0.0201, 0.8984], ["O", 0.9934, 0.2548, 0.8099], ["La", 0.4995, 0.8403, 0.9278], ["O", 0.2233, 0.2505, 0.7181], ["O", 0.9776, 0.2757, 0.6872], ["La", 0.8349, 0.0055, 0.6629], ["O", 0.1552, 0.35, 0.9072], ["O", 0.8695, 0.6728, 0.9656], ["O", 0.0035, 0.5071, 0.6314], ["O", 0.5443, 0.054, 0.7394], ["O", 0.0038, 0.5198, 0.8466], ["La", 0.2368, 0.7188, 0.8612], ["Zr", 0.4621, 0.6936, 0.6598], ["Zr", 0.4999, 0.1359, 0.659], ["O", 0.1711, 0.3436, 0.6315], ["O", 0.4961, 0.4706, 0.75], ["Zr", 0.4427, 0.8777, 0.7137], ["O", 0.0097, 0.022, 0.6313], ["O", 0.5088, 0.0024, 0.6302], ["O", 0.1485, 0.3096, 0.966], ["O", 0.2754, 0.1037, 0.7665], ["O", 0.4992, 0.012, 0.9622], ["O", 0.2455, 0.7232, 0.8046], ["La", 0.6972, 0.2449, 0.93], ["O", 0.8938, 0.5198, 0.6884], ["O", 0.905, 0.0235, 0.8554], ["La", 0.9683, 0.0989, 0.9298], ["O", 0.891, 0.6128, 0.9101], ["O", 0.6471, 0.9632, 0.8287], ["La", 0.0536, 0.0149, 0.7323], ["O", 0.8445, 0.6773, 0.634], ["La", 0.455, 0.2312, 0.7308], ["La", 0.2206, 0.2239, 0.664], ["O", 0.6008, 0.8704, 0.6915], ["La", 0.4288, 0.4579, 0.8661], ["Zr", 0.8837, 0.3535, 0.6601], ["La", 0.6633, 0.4988, 0.7901], ["La", 0.2233, 0.4751, 0.7222], ["O", 0.1843, 0.8478, 0.6296], ["La", 0.038, 0.4852, 0.7947], ["O", 0.3162, 0.6474, 0.9632], ["O", 0.4968, 0.5272, 0.6338], ["La", 0.67, 0.5959, 0.9342], ["O", 0.689, 0.1999, 0.6823], ["O", 0.6801, 0.6776, 0.8562], ["O", 0.677, 0.335, 0.6336], ["O", 0.328, 0.6686, 0.6294], ["O", 0.0305, 0.979, 0.6855], ["O", 0.4526, 0.4665, 0.8127], ["O", 0.0832, 0.7929, 0.7315], ["Zr", 0.5949, 0.6656, 0.7332], ["O", 0.997, 0.4885, 0.964], ["Zr", 0.6908, 0.8659, 0.8656], ["La", 0.4294, 0.6678, 0.7969], ["O", 0.1948, 0.9063, 0.8433], ["La", 0.08, 0.7821, 0.6696], ["Zr", 0.0374, 0.6604, 0.9407], ["La", 0.581, 0.1234, 0.8544], ["O", 0.6656, 0.3719, 0.9647], ["O", 0.0439, 0.993, 0.8072], ["O", 0.7929, 0.2686, 0.8806], ["O", 0.2641, 0.5217, 0.8461], ["O", 0.6504, 0.3435, 0.8295], ["O", 0.4323, 0.7216, 0.743], ["La", 0.6667, 0.5221, 0.6679], ["O", 0.8395, 0.1825, 0.6312], ["O", 0.4874, 0.8289, 0.8741], ["O", 0.334, 0.1723, 0.9648], ["O", 0.7738, 0.6718, 0.7162], ["La", 0.0271, 0.3146, 0.8609], ["O", 0.4544, 0.5912, 0.9121], ["La", 0.2882, 0.0204, 0.9292], ["O", 0.712, 0.3896, 0.7475], ["O", 0.8813, 0.0739, 0.7488], ["O", 0.0092, 0.9913, 0.9649]]}, "definitions": "The barrier for holes is the channel's valence edge less the insulator's, and that for electrons is the insulator's conduction edge less the channel's. By our own rule, the glass's valence edge passes over one filled level for every 20 anions, which in oxides usually puts it 0.2 to 0.7 eV under the highest, and with nitrogen can put it further. Its conduction edge passes over up to as many empty levels that are spread over fewer than ten atoms.", "notes_on_the_results": {"caveats": ["Half or more of this design's stacks partly crystallised, so its mean barriers aren't those of a wholly amorphous insulator."]}, "run_times": ["r²SCAN and HSE06 on the channel's crystal (8 atoms): 8 s on 16 vCPUs (Intel Xeon).", "melt, quench and vibrations of the glass with PET-MAD, 6 runs (98 atoms): 1,840 to 1,894 s each on 4 vCPUs (AMD EPYC).", "r²SCAN relaxation of the glass in the DFT code, 6 runs (98 atoms): 285 to 915 s each on 16 vCPUs (AMD EPYC, Intel Xeon).", "levels of the glass in the DFT code, once with HSE06 and twice with dielectric-dependent PBE0, 6 runs (98 atoms): 290 to 583 s each on 16 vCPUs (AMD EPYC).", "melt and quench of the insulator on the channel with PET-MAD, 10 runs (270 atoms): 706 to 1,372 s each on 16 vCPUs (AMD EPYC, Intel Xeon).", "r²SCAN relaxation of the stack in the DFT code, 10 runs (366 atoms): 257 to 674 s each on 16 vCPUs (Intel Xeon)."]}